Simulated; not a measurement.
{"formula": "LaPSe4", "space_group": "P2_1/m", "property": "Bader charges", "method": {"name": "r²SCAN+rVV10, with Bader's analysis of the density", "program": "our DFT code", "known_error": "In our tests on over 100 crystals, our DFT code's and VASP's mean charges of an element differed by 0.01 e in the median, and by about 0.3 e at most, in perchlorates, where our DFT code's match a calculation with all the electrons."}, "notes": ["Sites are numbered by element in the order of the structure's list, and are given only where an element's atoms differ by 0.05 e or more.", "A Bader charge is not an oxidation state: in a salt it's usually smaller, and in an alloy it also counts how the atoms share the space.", "Our own script averages the atoms' charges, and gives any maximum of the density on a bond between two like atoms of a non-metal or metalloid to those atoms.", "The remaining notes are on the crystal's structure and ground state.", "The gap in r²SCAN+rVV10 is typically 20 to 30% too narrow, by our tests."], "caution": "The crystal's structure or ground state is in some doubt; see the notes after the results.", "structure": {"cell": {"a": 6.877, "b": 6.819, "c": 7.355, "beta": 93.87}, "sites": [["La", "2e", 0.2149, 0.25, 0.435], ["P", "2e", 0.705, 0.25, 0.2842], ["Se", "2e", 0.4435, 0.25, 0.1047], ["Se", "2e", 0.6469, 0.25, 0.5808], ["Se", "4f", 0.1039, 0.0037, 0.7639]], "relaxed_in": "r²SCAN+rVV10", "starting_structure": "a calculated one from the Open Quantum Materials Database"}, "values": {"mean_charges_e": {"La": 1.86, "P": 0.51, "Se": -0.59}, "charges_of_unlike_sites_e": {"Se1": -0.48, "Se2": -0.66, "Se3": -0.61}, "mean_basin_volumes_Å3": {"La": 22.1, "P": 14.6, "Se": 33.7}}, "ground_state": {"method": "r²SCAN+rVV10", "program": "our DFT code", "energy_above_hull_meV_per_atom": 37, "magnetic_order": "none"}, "notes_on_the_results": {"notes": ["The remaining notes are on the crystal's structure and ground state.", "The crystal's relaxation began in space group P-1 with 12 atoms in the primitive cell, and ended within 0.03 Å of the higher symmetry of space group P2_1/m.", "The crystal lies 37 meV per atom above another structure of this formula, one built by analogy with a form of LaPS₄, in space group I4_1/acd."]}, "run_times": {"this_property": ["Our DFT code, r²SCAN+rVV10 single point with Bader charges (12 atoms, 120 k-points): 30 s on 16 vCPUs (Intel Xeon)."]}}